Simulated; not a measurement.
{"formula": "NbGe2", "space_group": "P6_222", "property": "core-level binding energy in X-ray photoemission", "of": {"line": "Nb 3d5/2"}, "method": {"name": "HSE06 without the valence electrons' spin–orbit coupling, with a core electron lifted to the Fermi level on one atom in a supercell of 54 atoms, and the valence electrons relaxed (ΔSCF)", "program": "dft", "known_error": "In our tests without moments, this calculation in HSE06 put 15 measured lines of elements past Ti too low by 0.4 to 2.8 eV, so only differences between one element's crystals should be set against measurements."}, "notes": ["The energies are the calculation's own, with no measured line to set their scale. In the supercell, the DFT code's search for a lower state of the electrons was off. Satellites, vibrations and surfaces are left out."], "structure": {"cell": {"a": 4.979, "c": 6.776}, "sites": [["Nb", "3c", 0.5, 0, 0], ["Ge", "6i", 0.1633, 0.3266, 0]], "relaxed_in": "r²SCAN", "starting_structure": "a calculated one from the Materials Project"}, "values": {"binding_energy_from_the_fermi_level_eV": 202.03, "counted_from": "the Fermi level"}, "ground_state": {"method": "r²SCAN", "program": "dft", "energy_above_hull_meV_per_atom": 0, "magnetic_order": "none"}, "notes_on_the_results": {"notes": ["The same calculation in plain r²SCAN gives 203.48 eV. Part of that difference is the core's own, and alike in all of the element's crystals."]}, "run_times": {"this_property": ["HSE06 single point (9 atoms, 288 k-points): 1.9 min on 16 vCPUs (AMD EPYC).", "HSE06 ΔSCF core-level binding energy from a ground state and a spin-polarised core-hole run (54 atoms, 48 k-points): 2.0 h on 32 vCPUs (Intel Xeon).", "r²SCAN single point (9 atoms, 288 k-points): 13 s on 4 vCPUs (AMD EPYC).", "r²SCAN ΔSCF core-level binding energy from a ground state and a spin-polarised core-hole run (54 atoms, 48 k-points): 3.4 min on 16 vCPUs (AMD EPYC).", "Together these used 66 vCPU-hours."]}}